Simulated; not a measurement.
{"formula": "Co2Rh3Ir3", "space_group": "Immm", "property": "orbital make-up of the electronic states", "method": {"name": "r²SCAN, with Löwdin's projections of the states", "program": "our DFT code", "known_error": "In our tests on 61 crystals, our DFT code and VASP agreed within 0.05 eV on a centre and 1 point on a share nine times in ten, but another choice of orbitals often changes a share by 10 to 60% of itself, and typically moves a centre by 0.1 eV, or by 0.3 for an early metal's d and 0.7 for a metal's p."}, "notes": ["Our DFT code projects the states on free atoms' orbitals, made orthogonal by Löwdin's method, and our own script averages over energy, so counts and shares are approximate.", "A shell's centre is the mean energy of the middle 80% of its filled states, over all its element's atoms, and its marks are the means around their 10% and 90% points. Its count includes its share of the bonds, so a formally empty shell has one too.", "Energies are from the Fermi level, and states are counted down to −12 eV. A shell may have gaps between its marks, so its centre is a mean and needn't be a level. Weight in a distant band can pull a mark far out, and the centre too.", "Densities of states are of both spins, and are converged to about 5%, except beside narrow peaks and in dips. Those at the Fermi level are averaged over about 0.1 eV, so beside a steep edge they take in its tail.", "The rest of the states lies in shells that aren't named, such as most elements' outer s, or in no orbital, as between the atoms. Most metals' empty p shells aren't projected on, so their neighbours' counts and shares take in part of that weight.", "These states are calculated without spin–orbit coupling, which would split Ir 5d.", "The remaining notes are on the crystal's structure and ground state.", "r²SCAN puts the magnetic metals Cr, Fe and Co too low in energy beside many of their compounds, so one that has been made can seem unstable, most of all where that element is among its competing phases.", "r²SCAN can give a metal moments that are too large, or that the real one lacks, and can choose the wrong order."], "values": {"filled_shells": {"Co 3d": {"electrons_per_atom": 7.6, "centre_eV": -2.88, "lower_mark_eV": -5.2, "upper_mark_eV": -0.7}, "Rh 4d": {"electrons_per_atom": 8.2, "centre_eV": -3.34, "lower_mark_eV": -6.1, "upper_mark_eV": -0.8}, "Ir 5d": {"electrons_per_atom": 7.9, "centre_eV": -3.64, "lower_mark_eV": -6.2, "upper_mark_eV": -0.8}}, "states_at_the_fermi_level_per_eV_per_atom": 0.96, "mean_states_per_eV_per_atom_in_ranges_from_the_fermi_level": {"−1.5 to 0 eV": 1.18, "−0.3 to 0 eV": 0.93, "0 to 0.3 eV": 1.17, "0 to 1.5 eV": 1.11}, "shares_at_the_fermi_level_percent": {"Rh 4d": 34, "Ir 5d": 34, "Co 3d": 27, "the rest": 5}, "states_at_the_fermi_level_per_eV_per_atom_of_its_element": {"Co 3d": 1.02, "Rh 4d": 0.88, "Ir 5d": 0.86}}, "structure": {"cell": {"a": 3.804, "b": 3.811, "c": 14.638}, "sites": [["Co", "4i", 0, 0, 0.249], ["Rh", "2a", 0, 0, 0], ["Rh", "4j", 0.5, 0, 0.1298], ["Ir", "2c", 0.5, 0.5, 0], ["Ir", "4j", 0.5, 0, 0.3689]], "relaxed_in": "r²SCAN", "starting_structure": "a calculated one from the Alexandria database"}, "ground_state": {"method": "r²SCAN", "program": "our DFT code", "energy_above_hull_meV_per_atom": 50, "magnetic_order": "ferromagnetic"}, "notes_on_the_results": {"notes": ["Within 1.5 eV of the Fermi level the density of states, per eV and atom and averaged over about 0.1 eV, is highest (1.44) at +0.85 eV. Within 1.5 eV of the Fermi level it is lowest (0.39) at the upper end of that range."]}, "run_times": {"this_property": ["Our DFT code, r²SCAN single point with density of states (8 atoms, 10×10×10 k-mesh, 18×18×18 k-mesh for the density of states, spin-polarised): 2.0 min on 16 vCPUs (AMD EPYC)."]}}